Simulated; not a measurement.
{"material": "amorphous In₃₅Zn₂₆W₂₀Sn₁₉ oxide", "nominal_atomic_percent": {"In": 12.66, "O": 63.83, "Sn": 6.87, "W": 7.23, "Zn": 9.4}, "how_its_cells_were_made": "The learned potential PET-MAD-S 1.6 cooled 6 melts of about 100 atoms (starting temperature 2800 to 4100 K) at 62 to 89 K/ps, with its pressure corrected to DFT's, to 45% of their starting temperature, and then to 300 K in a few ps. VASP, in r²SCAN+rVV10 without spin, then relaxed each glass's atoms and volume at 0 K. Springs kept the hot anions from pairing. So fast a quench leaves more disorder than a real glass has, and the composition may really crystallise or unmix.", "cell": "Number 5 of 6. One cell's values scatter about the glass's.", "atoms_in_the_cell": {"In": 12, "O": 62, "Sn": 7, "W": 7, "Zn": 9}, "structure": {"method": "A learned potential's quench, last relaxed in r²SCAN+rVV10 by our DFT code.", "cubic_cell_side_angstrom": 10.865, "positions_angstrom": {"In": [[1.79, 4.07, 7.51], [6.18, 2.11, 10.63], [5.53, 3.12, 3.17], [8.46, 4.05, 2.82], [8.03, 0.5, 2.92], [7.44, 2.38, 7.48], [2.54, 9.75, 6.69], [1.01, 5.18, 10.79], [8.68, 10.01, 5.93], [0.12, 2.37, 4.16], [6.8, 6.87, 2.72], [2.46, 2.57, 1.62]], "O": [[10.47, 3.61, 10.61], [6.78, 0.25, 9.52], [5.82, 1.19, 6.93], [9.83, 4.13, 4.39], [3.37, 9.85, 1.98], [5.0, 5.65, 9.69], [0.41, 2.79, 6.22], [5.28, 5.95, 6.9], [0.23, 5.48, 6.96], [5.32, 8.58, 2.99], [7.54, 9.86, 4.2], [8.99, 8.94, 10.07], [1.06, 1.53, 0.5], [6.69, 3.36, 9.08], [1.42, 2.27, 8.69], [9.41, 3.33, 8.06], [10.04, 0.79, 9.59], [6.61, 7.84, 8.67], [5.19, 6.65, 1.38], [5.57, 3.54, 1.14], [0.39, 7.78, 9.6], [10.04, 2.5, 2.2], [9.1, 0.26, 1.08], [3.67, 2.98, 7.6], [3.95, 1.76, 2.74], [0.74, 6.53, 4.37], [1.51, 10.01, 10.05], [4.25, 8.73, 5.82], [0.63, 10.68, 7.47], [3.69, 0.08, 8.08], [8.31, 5.74, 1.68], [3.73, 7.96, 8.47], [0.08, 6.64, 1.05], [3.9, 1.47, 10.78], [5.34, 9.12, 0.07], [8.72, 6.05, 9.61], [2.87, 0.88, 5.69], [6.62, 9.56, 6.56], [7.82, 8.33, 1.38], [7.55, 3.99, 6.17], [6.57, 4.94, 3.62], [0.34, 9.28, 2.1], [1.67, 3.72, 3.41], [9.9, 0.43, 4.2], [6.49, 0.43, 1.36], [8.29, 2.61, 0.19], [2.72, 4.98, 5.8], [9.56, 8.7, 7.41], [1.32, 0.81, 3.3], [10.21, 8.89, 4.8], [1.46, 8.02, 6.91], [8.83, 6.45, 6.26], [8.87, 0.95, 6.9], [4.69, 3.0, 5.1], [7.44, 2.36, 3.42], [5.1, 10.79, 4.41], [6.6, 7.42, 4.76], [3.39, 6.09, 3.35], [1.92, 9.48, 4.54], [2.09, 5.35, 9.07], [2.89, 7.6, 0.6], [2.66, 4.43, 0.87]], "Sn": [[9.48, 4.48, 6.33], [2.45, 0.82, 9.6], [9.13, 7.1, 0.38], [10.59, 1.63, 7.76], [10.69, 7.33, 6.07], [10.63, 9.58, 8.99], [7.49, 9.96, 0.15]], "W": [[4.35, 8.34, 1.34], [5.14, 6.84, 8.42], [2.09, 5.35, 4.19], [5.74, 9.14, 4.93], [10.02, 1.9, 0.42], [0.44, 10.02, 3.68], [4.23, 1.87, 6.37]], "Zn": [[1.15, 8.4, 0.52], [4.59, 0.38, 1.44], [4.47, 5.01, 0.56], [6.55, 5.54, 5.5], [5.68, 10.34, 8.13], [3.26, 0.15, 3.75], [8.41, 4.16, 9.74], [8.39, 7.25, 8.1], [1.92, 7.17, 8.58]]}}, "density": {"method": "The volume that VASP's r²SCAN+rVV10 gave after the learned potential's quench.", "known_error": "It was 4% from the measured density (root mean square) in 45 oxide glasses and dense films.", "g_per_cm3": 6.57}, "thermal_conductivity": {"method": "Calculated by the harmonic theory of Allen and Feldman, in r²SCAN+rVV10 without spin, by our plane-wave PAW DFT code. That relaxed the cell's atoms again at its volume, to 0.003 eV/Å, and found its force constants by perturbation theory, at 500 eV and Γ. They were interpolated to 4×4×4 wavevectors, with the long-ranged forces of the Born charges. A mode's diffusivity sums its couplings to the others by the heat flux, and we gave that sum's delta function a Gaussian's standard deviation of 1 meV, which is four spacings of the lower half of the modes. The modes have Bose–Einstein statistics, and the structure is frozen at every temperature. Anharmonicity, the long free paths of sound waves, any electrons' heat and a film's interfaces are left out.", "known_error": "It usually reads low, and it failed its check on films. For about 55 bulk oxide glasses at room temperature, it gave a median 0.8 of the measured value, and 0.65 to 1.1 for eight in ten. About a quarter of those were measured as diffusivities, which we multiplied by our own heat capacities. For 19 oxide and nitride films the median was 0.8 too, but that range was 0.5 to 1.6, and it predicted the changes between one laboratory's films no better than assuming none. In–Zn and In–Ga–Zn oxides read 0.45 to 0.75, and no oxide of Hf or Zr could be checked. Other temperatures are nearly unchecked, and the cold values can be much lower still, as Si₃N₄'s was at 100 K.", "at_300_k_w_per_m_k": 0.645, "along_x_y_and_z_at_300_k_w_per_m_k": [0.644, 0.64, 0.652], "by_temperature_w_per_m_k": {"100 K": 0.381, "150 K": 0.486, "200 K": 0.559, "250 K": 0.609, "300 K": 0.645, "400 K": 0.69, "500 K": 0.715, "600 K": 0.73}}, "dielectric_response": {"method": "Perturbation theory in r²SCAN+rVV10 by our DFT code, on a shifted 2×2×2 mesh, with the ions' part from the harmonic modes at Γ. One soft mode can dominate that part in a cell.", "known_error": "These weren't themselves checked against measurements. In 356 oxide cells both constants were a median 2% above those of a method in VASP, whose static constant erred by about 25% against measured oxides. That one was 1.6 to 1.8 times too high for five of nine films with much La or Zr, and only 0.4 to 0.6 of the four highest measured constants, those of Nb₂O₅, SrTa₂O₆, LaLuO₃ and a bismuth borate.", "electronic_dielectric_constant": 4.16, "static_dielectric_constant": 18.9, "mean_born_charges_e": {"In": 3.4, "O": -2.05, "Sn": 4.02, "W": 5.35, "Zn": 2.33}}, "run_times": ["r²SCAN+rVV10 relaxation, perturbation theory with a field and Allen–Feldman sums in our DFT code (97 atoms): 604 s on 16 vCPUs (AMD EPYC)."]}